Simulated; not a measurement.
{"formula": "K2NaCo(CN)6", "space_group": "P2_1/c", "property": "electronic permittivity and Born charges", "method": {"name": "HSE06 perturbation theory, with the ions held, on the structure from r²SCAN", "program": "dft", "known_error": "In our tests of HSE06 on 19 crystals without moments, the electronic permittivity was typically 2% from the measured one, and at worst 35% too low."}, "notes": ["The indices and the reflectance, at normal incidence, hold well below the gap and above the vibrations, and the polarisability is by Clausius and Mossotti's relation. A single permittivity is a mean over directions, and the single index and the reflectance follow from the mean electronic permittivity. The principal indices are listed lowest first, and the birefringence is their spread.", "Tensors have x along a and y in the plane of a and b, and a Born tensor is that of the atom at its site's listed position, with a row for each direction of the field. An element's sites are numbered in the structure's order.", "The structure's stability wasn't tested in HSE06.", "The remaining notes are on the crystal's structure and ground state.", "The gap in r²SCAN is typically 20 to 30% too narrow, by our tests.", "r²SCAN puts the magnetic metals Cr, Fe and Co too low in energy beside many of their compounds, so this crystal's energy above the hull may be too high."], "structure": {"cell": {"a": 6.997, "b": 7.516, "c": 12.257, "beta": 123.5}, "sites": [["K", "4e", 0.2159, 0.0819, 0.7454], ["Na", "2a", 0, 0, 0], ["Co", "2d", 0.5, 0, 0.5], ["C", "4e", 0.2429, 0.1314, 0.4616], ["C", "4e", 0.324, 0.7084, 0.9511], ["C", "4e", 0.4161, 0.0282, 0.3273], ["N", "4e", 0.0803, 0.2115, 0.4351], ["N", "4e", 0.2094, 0.6653, 0.4193], ["N", "4e", 0.3616, 0.0488, 0.2198]], "relaxed_in": "r²SCAN", "starting_structure": "a measured one from the Crystallography Open Database"}, "values": {"electronic_permittivity": 2.39, "refractive_index": 1.55, "principal_refractive_indices": [1.542, 1.542, 1.557], "birefringence": 0.015, "reflectance_below_the_gap": 0.046, "electronic_polarisability_Å3_per_formula_unit": 20.4, "electronic_permittivity_tensor": [[2.4, 0, 0.02], [0, 2.38, 0], [0.02, 0, 2.4]], "born_charges_e": [{"site": "K", "mean": 1.17, "tensor": [[1.17, 0.03, 0.07], [0.07, 1.18, 0.03], [-0.03, 0.11, 1.15]]}, {"site": "Na", "mean": 1.27, "tensor": [[1.22, 0.13, -0.17], [-0.13, 1.32, 0.03], [0.18, 0.08, 1.27]]}, {"site": "Co", "mean": -0.6, "tensor": [[-0.61, -0.01, -0.01], [0, -0.59, 0.03], [-0.01, -0.01, -0.59]]}, {"site": "C1", "mean": 0.36, "tensor": [[0.54, -0.2, 0.12], [-0.23, 0.32, -0.06], [0.1, -0.04, 0.22]]}, {"site": "C2", "mean": 0.39, "tensor": [[0.37, -0.25, 0.07], [-0.22, 0.55, -0.13], [0.06, -0.15, 0.26]]}, {"site": "C3", "mean": 0.37, "tensor": [[0.25, 0.05, -0.13], [0.05, 0.22, -0.09], [-0.15, -0.06, 0.66]]}, {"site": "N1", "mean": -0.85, "tensor": [[-1.08, 0.27, -0.1], [0.27, -0.81, 0.11], [-0.12, 0.06, -0.67]]}, {"site": "N2", "mean": -0.9, "tensor": [[-0.84, -0.3, -0.13], [-0.29, -1.16, -0.24], [-0.14, -0.2, -0.71]]}, {"site": "N3", "mean": -0.87, "tensor": [[-0.71, -0.01, 0.2], [0.04, -0.65, 0.13], [0.19, 0.11, -1.23]]}]}, "ground_state": {"method": "r²SCAN", "program": "dft", "energy_above_hull_meV_per_atom": 61, "magnetic_order": "none"}, "run_times": {"this_property": ["HSE06 single point (32 atoms, 6 k-points): 16 s on 16 vCPUs (Intel Xeon).", "HSE06 DFPT permittivity and Born charges with their ground state (32 atoms, 6 k-points, further k-points of its own for the field's response): 2.1 min on 16 vCPUs (Intel Xeon).", "Together these used 38 vCPU-minutes."]}}